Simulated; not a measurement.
{"formula": "C15H10BF2NO", "space_group": "P-1", "property": "electric field gradients and quadrupole couplings", "method": {"name": "r²SCAN+rVV10", "program": "dft", "known_error": "In our tests on 74 crystals, 83 quadrupole couplings of various elements lay typically 10% from the measured ones, and within 25% four times in five, though small ones can be far off."}, "notes": ["The gradients are for atoms at rest. Vzz is the tensor's principal value of largest size. A coupling is the size of eQVzz/h, for the isotope's tabulated quadrupole moment Q (Stone, IAEA, INDC(NDS)-0833, 2021). A site's number counts its element's sites in the structure's order.", "Our tests had no ²H, and no ¹⁴N in a molecule. Where water or a CH₃, NH₃ or NH₄ group turns, a measured coupling is an average, and can be far smaller.", "The remaining notes are on the crystal's structure and ground state.", "In a crystal of molecules, the gap in r²SCAN+rVV10 was typically 35 to 45% narrower than by G₀W₀ in our tests."], "caution": "Some of these results are doubtful; see the notes after them.", "values": {"sites": {"C1": {"Vzz_1e21_V_per_m2": 3.53, "asymmetry": 0.07}, "C2": {"Vzz_1e21_V_per_m2": 2.54, "asymmetry": 0.0}, "C3": {"Vzz_1e21_V_per_m2": 2.22, "asymmetry": 0.34}, "C4": {"Vzz_1e21_V_per_m2": 2.97, "asymmetry": 0.31}, "C5": {"Vzz_1e21_V_per_m2": -3.52, "asymmetry": 0.16}, "C6": {"Vzz_1e21_V_per_m2": -1.23, "asymmetry": 0.89}, "C7": {"Vzz_1e21_V_per_m2": 2.9, "asymmetry": 0.99}, "C8": {"Vzz_1e21_V_per_m2": 2.45, "asymmetry": 0.44}, "C9": {"Vzz_1e21_V_per_m2": -2.85, "asymmetry": 0.36}, "C10": {"Vzz_1e21_V_per_m2": 2.66, "asymmetry": 0.46}, "C11": {"Vzz_1e21_V_per_m2": 4.26, "asymmetry": 0.13}, "C12": {"Vzz_1e21_V_per_m2": 2.63, "asymmetry": 0.25}, "C13": {"Vzz_1e21_V_per_m2": 3.44, "asymmetry": 0.08}, "C14": {"Vzz_1e21_V_per_m2": 3.14, "asymmetry": 0.3}, "C15": {"Vzz_1e21_V_per_m2": 3.16, "asymmetry": 0.13}, "H1": {"Vzz_1e21_V_per_m2": 2.89, "asymmetry": 0.05, "isotope": "2H", "quadrupole_coupling_size_MHz": 0.2, "highest_NQR_line_MHz": 0.152}, "H2": {"Vzz_1e21_V_per_m2": 2.83, "asymmetry": 0.08, "isotope": "2H", "quadrupole_coupling_size_MHz": 0.196, "highest_NQR_line_MHz": 0.151}, "H3": {"Vzz_1e21_V_per_m2": 2.92, "asymmetry": 0.06, "isotope": "2H", "quadrupole_coupling_size_MHz": 0.202, "highest_NQR_line_MHz": 0.155}, "H4": {"Vzz_1e21_V_per_m2": 2.88, "asymmetry": 0.08, "isotope": "2H", "quadrupole_coupling_size_MHz": 0.199, "highest_NQR_line_MHz": 0.153}, "H5": {"Vzz_1e21_V_per_m2": 2.96, "asymmetry": 0.09, "isotope": "2H", "quadrupole_coupling_size_MHz": 0.204, "highest_NQR_line_MHz": 0.158}, "H6": {"Vzz_1e21_V_per_m2": 2.89, "asymmetry": 0.09, "isotope": "2H", "quadrupole_coupling_size_MHz": 0.2, "highest_NQR_line_MHz": 0.154}, "H7": {"Vzz_1e21_V_per_m2": 2.78, "asymmetry": 0.05, "isotope": "2H", "quadrupole_coupling_size_MHz": 0.192, "highest_NQR_line_MHz": 0.147}, "H8": {"Vzz_1e21_V_per_m2": 2.92, "asymmetry": 0.05, "isotope": "2H", "quadrupole_coupling_size_MHz": 0.202, "highest_NQR_line_MHz": 0.154}, "H9": {"Vzz_1e21_V_per_m2": 2.77, "asymmetry": 0.07, "isotope": "2H", "quadrupole_coupling_size_MHz": 0.192, "highest_NQR_line_MHz": 0.147}, "H10": {"Vzz_1e21_V_per_m2": 2.91, "asymmetry": 0.06, "isotope": "2H", "quadrupole_coupling_size_MHz": 0.201, "highest_NQR_line_MHz": 0.154}, "B": {"Vzz_1e21_V_per_m2": -0.27, "asymmetry": 0.58, "Vzz_axis": "at 62° to its shortest bond (to F)", "isotope": "11B", "quadrupole_coupling_size_MHz": 0.263, "highest_NQR_line_MHz": 0.139}, "O": {"Vzz_1e21_V_per_m2": 14.3, "asymmetry": 0.28, "isotope": "17O", "quadrupole_coupling_size_MHz": 8.88, "highest_NQR_line_MHz": 2.62}, "N": {"Vzz_1e21_V_per_m2": 3.86, "asymmetry": 0.28, "isotope": "14N", "quadrupole_coupling_size_MHz": 1.91, "highest_NQR_line_MHz": 1.57}, "F1": {"Vzz_1e21_V_per_m2": 14.5, "asymmetry": 0.03}, "F2": {"Vzz_1e21_V_per_m2": 15.0, "asymmetry": 0.1}}}, "structure": {"cell": {"a": 7.093, "b": 8.525, "c": 9.135, "alpha": 96.81, "beta": 95.9, "gamma": 91.75}, "sites": [["C", "2i", 0.1023, 0.4215, 0.322], ["C", "2i", 0.1103, 0.2703, 0.366], ["C", "2i", 0.1409, 0.4469, 0.1814], ["C", "2i", 0.1529, 0.1447, 0.2666], ["C", "2i", 0.1878, 0.3208, 0.0818], ["C", "2i", 0.193, 0.1663, 0.1224], ["C", "2i", 0.241, 0.0362, 0.0168], ["C", "2i", 0.2701, 0.8844, 0.0602], ["C", "2i", 0.2987, 0.9389, 0.7708], ["C", "2i", 0.3057, 0.9614, 0.6211], ["C", "2i", 0.3162, 0.7627, 0.9614], ["C", "2i", 0.3311, 0.786, 0.813], ["C", "2i", 0.3493, 0.8378, 0.5211], ["C", "2i", 0.3751, 0.6617, 0.7076], ["C", "2i", 0.386, 0.6879, 0.5634], ["H", "2i", 0.0636, 0.5207, 0.3968], ["H", "2i", 0.0781, 0.2504, 0.4758], ["H", "2i", 0.1313, 0.5631, 0.1456], ["H", "2i", 0.1493, 0.0272, 0.3003], ["H", "2i", 0.2577, 0.8656, 0.1735], ["H", "2i", 0.2785, 0.0749, 0.5843], ["H", "2i", 0.3421, 0.6468, 0.995], ["H", "2i", 0.3581, 0.8567, 0.4069], ["H", "2i", 0.3984, 0.5463, 0.7433], ["H", "2i", 0.4201, 0.5947, 0.4806], ["B", "2i", 0.2348, 0.2327, 0.8241], ["O", "2i", 0.2315, 0.3516, 0.9496], ["N", "2i", 0.2592, 0.0614, 0.8754], ["F", "2i", 0.0648, 0.2261, 0.7304], ["F", "2i", 0.3873, 0.2718, 0.749]], "relaxed_in": "r²SCAN+rVV10", "starting_structure": "a measured one from the Crystallography Open Database"}, "ground_state": {"method": "r²SCAN+rVV10", "program": "dft", "energy_above_hull_meV_per_atom": 175, "magnetic_order": "none"}, "notes_on_the_results": {"notes": ["By Löwdin's projections, B's p orbital along the axis of Vzz holds 0.55 electrons, and the two across it 0.55 each on average. These counts move charge from anions to cations, so they compare only between sites with like neighbours, and to about 0.03 electron. In our tests an imbalance of under 0.2 electron followed the gradient poorly.", "Where the asymmetry is near 1, Vzz's sign and axis say little.", "The remaining notes are on the crystal's structure and ground state.", "Its volume ends 8% smaller than in the measured structure from which it began. The calculation leaves out thermal and zero-point expansion."]}, "run_times": {"this_property": ["r²SCAN+rVV10 single point with electric field gradients (60 atoms, 80 k-points): 25 s on 16 vCPUs (AMD EPYC).", "r²SCAN+rVV10 single point (60 atoms, 80 k-points): 45 s on 16 vCPUs (AMD EPYC).", "Together these used 19 vCPU-minutes."]}}